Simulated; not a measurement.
{"material": "amorphous Dy₀.₆Er₀.₄O₁.₅ on 4H-SiC", "family": "amorphous insulators on GaN and silicon carbide", "design": {"channel": "4H-SiC", "host": "Dy", "guest": "Er", "share": 0.4, "nitrogen": 0}, "what": "one periodic stack of amorphous Dy₀.₆Er₀.₄O₁.₅ and 4H-SiC(0001), with two interfaces", "formula": "Dy23Er15C120H24O69Si120", "method": "Quenched from the melt with the learned potential PET-MAD, and partly relaxed in r²SCAN (our DFT code) with the channel's inner planes held. The barriers use this stack's line-up, HSE06 edges for the channel, and dielectric-dependent PBE0 edges for the vibrating glass. The channel is two mirrored halves, whose backs are capped with hydrogen and face each other across a gap.", "check_against_measurements": {"summary": "Barriers for holes were compared with 18 photoemission values from three groups, mostly of simple oxides on GaN. A change of insulator within one group's values was 0.63 eV off, against 1.03 eV for predicting no change, but among the metal oxides alone it was hardly better than predicting no change. Barriers for electrons failed the same check (1.6 eV off, no better than no change), and oxynitrides, the interface's own dipole and the other properties are unchecked.", "properties": {"barrier for holes": {"bar": "missed, with an error in a change of 0.63 eV, where 0.5 was allowed and predicting no change gives 1.03", "least_change_taken_as_resolved": "0.65 eV"}}, "failed": {"barrier for electrons": "an error in a change of 1.63 eV, against a bar of 0.50 and 1.60 for predicting no change"}}, "known_limit": "Against 12 measured cases on GaN and SiC, ten of this method's conduction edges were within about 0.8 eV, as often high as low. MgO's was about 3 eV too low, and that of an oxide of Al and Ti 1.5 eV too high. So a change in the barrier for electrons between insulators was no better than predicting none. Where our DFT code holds a lanthanide's 4f shell in the core, it uses pslibrary's PAW files with an added f projector. That projector was set by agreement with VASP, so a repeat in VASP isn't wholly independent.", "caveats": ["The learned potential treated Dy as Y. DFT has Dy with its 4f shell in the core, so the edges leave out any 4f levels.", "The learned potential treated Er as Y. DFT has Er with its 4f shell in the core, so the edges leave out any 4f levels.", "By our own rule, a cell is partly crystallised if its cations' strongest Bragg peak is over half a perfect crystal's. Glassy ones have 0.15 to 0.4 of it, and some lie between.", "The hybrid's gaps of these glasses can miss those of real films by about 2 eV either way. Silica's is 9.9 eV against a measured 8.9 (Afanas'ev and Stesmans, 2000), and MgO's barriers on GaN are 2.3 eV for holes and 0.1 for electrons, against a measured 1.2 and 2.8 (Supardan and colleagues, 2019)."], "quench_ps": 13.8, "partly_crystallised": false, "strongest_bragg_peak_of_the_cations": 0.474, "barriers_ev": {"electrons": 0.661, "holes": 1.784}, "r2scan_gap_at_one_k_point_ev": 1.652, "largest_force_left_ev_angstrom": 0.064, "structure_from_learned_potential": {"lattice_angstrom": [[9.228, 5.328, 0.0], [-9.228, 5.328, 0.0], [0.0, 0.0, 47.988]], "sites_fractional": [["Si", 0.0018, 0.5049, 0.5735], ["Si", 0.163, 0.839, 0.5715], ["Si", 0.9975, 0.0021, 0.5722], ["Si", 0.1633, 0.3291, 0.5731], ["Si", 0.3315, 0.6614, 0.5716], ["Si", 0.3396, 0.1691, 0.5717], ["Si", 0.4955, 0.4983, 0.572], ["Si", 0.6649, 0.8329, 0.563], ["Si", 0.4932, 0.9943, 0.5707], ["Si", 0.6665, 0.3402, 0.5717], ["Si", 0.8337, 0.6712, 0.5719], ["Si", 0.8268, 0.1717, 0.5727], ["C", 0.1681, 0.6708, 0.5592], ["C", 0.3318, 0.0002, 0.5575], ["C", 0.1673, 0.1655, 0.559], ["C", 0.3295, 0.4965, 0.5583], ["C", 0.4967, 0.8301, 0.5575], ["C", 0.5005, 0.337, 0.5578], ["C", 0.6638, 0.6652, 0.5579], ["C", 0.8311, 0.004, 0.5587], ["C", 0.6605, 0.1671, 0.5588], ["C", 0.8351, 0.504, 0.5588], ["C", 0.997, 0.8364, 0.5581], ["C", 0.9978, 0.334, 0.5596], ["Si", 0.1664, 0.667, 0.5193], ["Si", 0.3329, 0.0004, 0.5186], ["Si", 0.1673, 0.1665, 0.5193], ["Si", 0.3318, 0.4985, 0.519], ["Si", 0.4985, 0.8325, 0.5176], ["Si", 0.4997, 0.3337, 0.5188], ["Si", 0.666, 0.6653, 0.5179], ["Si", 0.8341, 0.0018, 0.5182], ["Si", 0.6656, 0.1675, 0.5191], ["Si", 0.8342, 0.5007, 0.5192], ["Si", 0.0001, 0.834, 0.5189], ["Si", 0.9997, 0.3339, 0.5196], ["C", 0.1667, 0.5, 0.5056], ["C", 0.3333, 0.8333, 0.5056], ["C", 0.1667, 1.0, 0.5056], ["C", 0.3333, 0.3333, 0.5056], ["C", 0.5, 0.6667, 0.5056], ["C", 0.5, 0.1667, 0.5056], ["C", 0.6667, 0.5, 0.5056], ["C", 0.8333, 0.8333, 0.5056], ["C", 0.6667, 1.0, 0.5056], ["C", 0.8333, 0.3333, 0.5056], ["C", 0.0, 0.6667, 0.5056], ["C", 0.0, 0.1667, 0.5056], ["Si", 0.1667, 0.5, 0.4661], ["Si", 0.3333, 0.8333, 0.4661], ["Si", 0.1667, 1.0, 0.4661], ["Si", 0.3333, 0.3333, 0.4661], ["Si", 0.5, 0.6667, 0.4661], ["Si", 0.5, 0.1667, 0.4661], ["Si", 0.6667, 0.5, 0.4661], ["Si", 0.8333, 0.8333, 0.4661], ["Si", 0.6667, 1.0, 0.4661], ["Si", 0.8333, 0.3333, 0.4661], ["Si", 0.0, 0.6667, 0.4661], ["Si", 0.0, 0.1667, 0.4661], ["C", 0.1667, 0.6667, 0.453], ["C", 0.3333, 0.0, 0.453], ["C", 0.1667, 0.1667, 0.453], ["C", 0.3333, 0.5, 0.453], ["C", 0.5, 0.8333, 0.453], ["C", 0.5, 0.3333, 0.453], ["C", 0.6667, 0.6667, 0.453], ["C", 0.8333, 0.0, 0.453], ["C", 0.6667, 0.1667, 0.453], ["C", 0.8333, 0.5, 0.453], ["C", 0.0, 0.8333, 0.453], ["C", 0.0, 0.3333, 0.453], ["Si", 0.1667, 0.6667, 0.4136], ["Si", 0.3333, 0.0, 0.4136], ["Si", 0.1667, 0.1667, 0.4136], ["Si", 0.3333, 0.5, 0.4136], ["Si", 0.5, 0.8333, 0.4136], ["Si", 0.5, 0.3333, 0.4136], ["Si", 0.6667, 0.6667, 0.4136], ["Si", 0.8333, 0.0, 0.4136], ["Si", 0.6667, 0.1667, 0.4136], ["Si", 0.8333, 0.5, 0.4136], ["Si", 0.0, 0.8333, 0.4136], ["Si", 0.0, 0.3333, 0.4136], ["C", 1.0, 0.5, 0.4007], ["C", 0.1667, 0.8333, 0.4007], ["C", 0.0, 0.0, 0.4007], ["C", 0.1667, 0.3333, 0.4007], ["C", 0.3333, 0.6667, 0.4007], ["C", 0.3333, 0.1667, 0.4007], ["C", 0.5, 0.5, 0.4007], ["C", 0.6667, 0.8333, 0.4007], ["C", 0.5, 1.0, 0.4007], ["C", 0.6667, 0.3333, 0.4007], ["C", 0.8333, 0.6667, 0.4007], ["C", 0.8333, 0.1667, 0.4007], ["Si", 1.0, 0.5, 0.3612], ["Si", 0.1667, 0.8333, 0.3612], ["Si", 0.0, 0.0, 0.3612], ["Si", 0.1667, 0.3333, 0.3612], ["Si", 0.3333, 0.6667, 0.3612], ["Si", 0.3333, 0.1667, 0.3612], ["Si", 0.5, 0.5, 0.3612], ["Si", 0.6667, 0.8333, 0.3612], ["Si", 0.5, 1.0, 0.3612], ["Si", 0.6667, 0.3333, 0.3612], ["Si", 0.8333, 0.6667, 0.3612], ["Si", 0.8333, 0.1667, 0.3612], ["C", 0.1667, 0.6667, 0.348], ["C", 0.3333, 0.0, 0.348], ["C", 0.1667, 0.1667, 0.348], ["C", 0.3333, 0.5, 0.348], ["C", 0.5, 0.8333, 0.348], ["C", 0.5, 0.3333, 0.348], ["C", 0.6667, 0.6667, 0.348], ["C", 0.8333, 0.0, 0.348], ["C", 0.6667, 0.1667, 0.348], ["C", 0.8333, 0.5, 0.348], ["C", 0.0, 0.8333, 0.348], ["C", 0.0, 0.3333, 0.348], ["H", 0.1667, 0.6667, 0.3258], ["H", 0.3333, 0.0, 0.3258], ["H", 0.1667, 0.1667, 0.3258], ["H", 0.3333, 0.5, 0.3258], ["H", 0.5, 0.8333, 0.3258], ["H", 0.5, 0.3333, 0.3258], ["H", 0.6667, 0.6667, 0.3258], ["H", 0.8333, 0.0, 0.3258], ["H", 0.6667, 0.1667, 0.3258], ["H", 0.8333, 0.5, 0.3258], ["H", 0.0, 0.8333, 0.3258], ["H", 0.0, 0.3333, 0.3258], ["Si", 0.9994, 0.5025, 0.0073], ["Si", 0.1708, 0.8431, 0.998], ["Si", 0.0025, 0.0009, 0.9991], ["Si", 0.1597, 0.331, 0.0013], ["Si", 0.3332, 0.6609, 0.9986], ["Si", 0.3325, 0.1808, 0.0007], ["Si", 0.5098, 0.5046, 0.0004], ["Si", 0.6685, 0.8342, 0.9983], ["Si", 0.4997, 0.9996, 0.9994], ["Si", 0.6608, 0.329, 0.9986], ["Si", 0.8394, 0.6765, 0.9999], ["Si", 0.8297, 0.171, 0.9986], ["C", 0.1691, 0.671, 0.0114], ["C", 0.3355, 0.0077, 0.0119], ["C", 0.1627, 0.1679, 0.0142], ["C", 0.3341, 0.4974, 0.0125], ["C", 0.4983, 0.831, 0.012], ["C", 0.5033, 0.3376, 0.014], ["C", 0.6715, 0.6721, 0.0135], ["C", 0.8341, 0.0037, 0.0115], ["C", 0.6643, 0.1662, 0.0129], ["C", 0.8307, 0.501, 0.0118], ["C", 0.0054, 0.8375, 0.0135], ["C", 0.9963, 0.3347, 0.0143], ["Si", 0.1681, 0.6685, 0.0526], ["Si", 0.3336, 0.0018, 0.0518], ["Si", 0.1659, 0.1664, 0.0528], ["Si", 0.3342, 0.4997, 0.0522], ["Si", 0.5002, 0.8328, 0.0518], ["Si", 0.5005, 0.3337, 0.0527], ["Si", 0.6676, 0.6683, 0.0524], ["Si", 0.833, 0.0003, 0.0515], ["Si", 0.6656, 0.1659, 0.0522], ["Si", 0.8318, 0.4998, 0.0527], ["Si", 0.0012, 0.8348, 0.0523], ["Si", 0.999, 0.3325, 0.0536], ["C", 0.1667, 0.5, 0.0655], ["C", 0.3333, 0.8333, 0.0655], ["C", 0.1667, 1.0, 0.0655], ["C", 0.3333, 0.3333, 0.0655], ["C", 0.5, 0.6667, 0.0655], ["C", 0.5, 0.1667, 0.0655], ["C", 0.6667, 0.5, 0.0655], ["C", 0.8333, 0.8333, 0.0655], ["C", 0.6667, 1.0, 0.0655], ["C", 0.8333, 0.3333, 0.0655], ["C", 0.0, 0.6667, 0.0655], ["C", 0.0, 0.1667, 0.0655], ["Si", 0.1667, 0.5, 0.1049], ["Si", 0.3333, 0.8333, 0.1049], ["Si", 0.1667, 1.0, 0.1049], ["Si", 0.3333, 0.3333, 0.1049], ["Si", 0.5, 0.6667, 0.1049], ["Si", 0.5, 0.1667, 0.1049], ["Si", 0.6667, 0.5, 0.1049], ["Si", 0.8333, 0.8333, 0.1049], ["Si", 0.6667, 1.0, 0.1049], ["Si", 0.8333, 0.3333, 0.1049], ["Si", 0.0, 0.6667, 0.1049], ["Si", 0.0, 0.1667, 0.1049], ["C", 0.1667, 0.6667, 0.1181], ["C", 0.3333, 0.0, 0.1181], ["C", 0.1667, 0.1667, 0.1181], ["C", 0.3333, 0.5, 0.1181], ["C", 0.5, 0.8333, 0.1181], ["C", 0.5, 0.3333, 0.1181], ["C", 0.6667, 0.6667, 0.1181], ["C", 0.8333, 0.0, 0.1181], ["C", 0.6667, 0.1667, 0.1181], ["C", 0.8333, 0.5, 0.1181], ["C", 0.0, 0.8333, 0.1181], ["C", 0.0, 0.3333, 0.1181], ["Si", 0.1667, 0.6667, 0.1574], ["Si", 0.3333, 0.0, 0.1574], ["Si", 0.1667, 0.1667, 0.1574], ["Si", 0.3333, 0.5, 0.1574], ["Si", 0.5, 0.8333, 0.1574], ["Si", 0.5, 0.3333, 0.1574], ["Si", 0.6667, 0.6667, 0.1574], ["Si", 0.8333, 0.0, 0.1574], ["Si", 0.6667, 0.1667, 0.1574], ["Si", 0.8333, 0.5, 0.1574], ["Si", 0.0, 0.8333, 0.1574], ["Si", 0.0, 0.3333, 0.1574], ["C", 1.0, 0.5, 0.1704], ["C", 0.1667, 0.8333, 0.1704], ["C", 0.0, 0.0, 0.1704], ["C", 0.1667, 0.3333, 0.1704], ["C", 0.3333, 0.6667, 0.1704], ["C", 0.3333, 0.1667, 0.1704], ["C", 0.5, 0.5, 0.1704], ["C", 0.6667, 0.8333, 0.1704], ["C", 0.5, 1.0, 0.1704], ["C", 0.6667, 0.3333, 0.1704], ["C", 0.8333, 0.6667, 0.1704], ["C", 0.8333, 0.1667, 0.1704], ["Si", 1.0, 0.5, 0.2099], ["Si", 0.1667, 0.8333, 0.2099], ["Si", 0.0, 0.0, 0.2099], ["Si", 0.1667, 0.3333, 0.2099], ["Si", 0.3333, 0.6667, 0.2099], ["Si", 0.3333, 0.1667, 0.2099], ["Si", 0.5, 0.5, 0.2099], ["Si", 0.6667, 0.8333, 0.2099], ["Si", 0.5, 1.0, 0.2099], ["Si", 0.6667, 0.3333, 0.2099], ["Si", 0.8333, 0.6667, 0.2099], ["Si", 0.8333, 0.1667, 0.2099], ["C", 0.1667, 0.6667, 0.223], ["C", 0.3333, 0.0, 0.223], ["C", 0.1667, 0.1667, 0.223], ["C", 0.3333, 0.5, 0.223], ["C", 0.5, 0.8333, 0.223], ["C", 0.5, 0.3333, 0.223], ["C", 0.6667, 0.6667, 0.223], ["C", 0.8333, 0.0, 0.223], ["C", 0.6667, 0.1667, 0.223], ["C", 0.8333, 0.5, 0.223], ["C", 0.0, 0.8333, 0.223], ["C", 0.0, 0.3333, 0.223], ["H", 0.1667, 0.6667, 0.2453], ["H", 0.3333, 0.0, 0.2453], ["H", 0.1667, 0.1667, 0.2453], ["H", 0.3333, 0.5, 0.2453], ["H", 0.5, 0.8333, 0.2453], ["H", 0.5, 0.3333, 0.2453], ["H", 0.6667, 0.6667, 0.2453], ["H", 0.8333, 0.0, 0.2453], ["H", 0.6667, 0.1667, 0.2453], ["H", 0.8333, 0.5, 0.2453], ["H", 0.0, 0.8333, 0.2453], ["H", 0.0, 0.3333, 0.2453], ["O", 0.8678, 0.9042, 0.9137], ["Dy", 0.4862, 0.8119, 0.9381], ["O", 0.3433, 0.0893, 0.8493], ["Dy", 0.6676, 0.6301, 0.7582], ["O", 0.1184, 0.7734, 0.7185], ["O", 0.5282, 0.5112, 0.9666], ["O", 0.8776, 0.6034, 0.6635], ["Dy", 0.1083, 0.9192, 0.7553], ["O", 0.2039, 0.5622, 0.7567], ["O", 0.7228, 0.1851, 0.7531], ["Er", 0.3184, 0.0009, 0.7029], ["O", 0.8077, 0.0325, 0.801], ["O", 0.6817, 0.1082, 0.8512], ["O", 0.6633, 0.8244, 0.9642], ["O", 0.8297, 0.5671, 0.9186], ["O", 0.5956, 0.6044, 0.8025], ["O", 0.8326, 0.1763, 0.9072], ["Dy", 0.2304, 0.1815, 0.8767], ["O", 0.4986, 0.5023, 0.6059], ["Dy", 0.549, 0.1471, 0.6318], ["Dy", 0.0781, 0.1805, 0.6942], ["Dy", 0.8046, 0.0042, 0.7532], ["O", 0.9855, 0.0091, 0.6059], ["O", 0.5312, 0.2479, 0.7996], ["O", 0.6654, 0.3505, 0.6058], ["Er", 0.9251, 0.3907, 0.7538], ["O", 0.1798, 0.266, 0.9138], ["Er", 0.1958, 0.5991, 0.7058], ["Dy", 0.3919, 0.8295, 0.7584], ["O", 0.0139, 0.2222, 0.7502], ["Dy", 0.9453, 0.4463, 0.6494], ["Dy", 0.707, 0.1749, 0.8081], ["O", 0.8091, 0.1695, 0.6064], ["O", 0.2824, 0.2744, 0.6636], ["O", 0.2184, 0.0036, 0.9093], ["Dy", 0.0229, 0.8389, 0.9314], ["Dy", 0.7316, 0.1846, 0.6934], ["O", 0.5214, 0.2189, 0.7057], ["O", 0.364, 0.6748, 0.8304], ["O", 0.8355, 0.1942, 0.9653], ["O", 0.9508, 0.4498, 0.7078], ["O", 0.4754, 0.963, 0.6043], ["Er", 0.602, 0.8037, 0.692], ["O", 0.7772, 0.4889, 0.7491], ["O", 0.5065, 0.96, 0.7988], ["O", 0.6497, 0.3178, 0.9652], ["Dy", 0.8506, 0.0561, 0.6391], ["O", 0.0119, 0.5183, 0.6071], ["O", 0.5477, 0.199, 0.9095], ["Er", 0.3237, 0.4249, 0.9428], ["Er", 0.4587, 0.4123, 0.6972], ["O", 0.1323, 0.3231, 0.968], ["Dy", 0.1762, 0.5707, 0.8036], ["O", 0.4939, 0.9886, 0.9651], ["O", 0.7783, 0.0078, 0.7085], ["O", 0.9998, 0.0145, 0.6634], ["Er", 0.3831, 0.0872, 0.9415], ["Er", 0.3325, 0.0185, 0.8065], ["Er", 0.2774, 0.7874, 0.6309], ["O", 0.9518, 0.3677, 0.8008], ["Dy", 0.4447, 0.649, 0.8714], ["O", 0.2442, 0.3872, 0.8003], ["Er", 0.4879, 0.0478, 0.8752], ["O", 0.5272, 0.5833, 0.6624], ["O", 0.9344, 0.2435, 0.6676], ["O", 0.0124, 0.9981, 0.9654], ["O", 0.4434, 0.846, 0.8955], ["Er", 0.4452, 0.3972, 0.8176], ["Er", 0.5534, 0.2558, 0.7517], ["O", 0.6641, 0.6376, 0.7109], ["O", 0.3683, 0.0192, 0.7511], ["O", 0.4822, 0.6165, 0.9169], ["O", 0.3254, 0.9882, 0.656], ["Dy", 0.0423, 0.1721, 0.809], ["O", 0.3623, 0.1685, 0.6055], ["O", 0.1682, 0.0777, 0.7909], ["O", 0.4641, 0.4059, 0.747], ["O", 0.706, 0.3095, 0.6593], ["O", 0.1595, 0.8559, 0.6055], ["O", 0.5862, 0.7985, 0.7617], ["O", 0.6514, 0.8074, 0.8565], ["Dy", 0.9673, 0.1379, 0.9367], ["O", 0.1675, 0.3219, 0.6069], ["O", 0.4111, 0.8082, 0.7105], ["O", 0.1969, 0.7876, 0.7881], ["Dy", 0.5949, 0.8113, 0.8121], ["O", 0.8797, 0.8376, 0.7536], ["Er", 0.3227, 0.4766, 0.6361], ["Dy", 0.881, 0.6265, 0.7078], ["Dy", 0.6872, 0.535, 0.6351], ["O", 0.1835, 0.858, 0.9641], ["O", 0.1989, 0.5919, 0.6595], ["Dy", 0.764, 0.3311, 0.9265], ["O", 0.6357, 0.992, 0.6609], ["O", 0.387, 0.4095, 0.8601], ["O", 0.3262, 0.6407, 0.9647], ["O", 0.3427, 0.6588, 0.6056], ["O", 0.331, 0.2148, 0.9675], ["O", 0.8536, 0.6936, 0.9668], ["O", 0.8206, 0.68, 0.605], ["Dy", 0.1766, 0.0635, 0.6345], ["Dy", 0.8139, 0.0211, 0.874], ["O", 0.1816, 0.0846, 0.7201], ["Er", 0.6956, 0.6544, 0.9338], ["Er", 0.2453, 0.3708, 0.7539], ["O", 0.2602, 0.4257, 0.7087], ["O", 0.0304, 0.1245, 0.8532]]}, "structure_after_r2scan": {"lattice_angstrom": [[9.228, 5.328, 0.0], [-9.228, 5.328, 0.0], [0.0, 0.0, 47.988]], "sites_fractional": [["Si", 0.001, 0.5021, 0.5739], ["Si", 0.1643, 0.8361, 0.5718], ["Si", 0.0006, 0.0011, 0.5722], ["Si", 0.1642, 0.3286, 0.5733], ["Si", 0.3329, 0.6596, 0.5715], ["Si", 0.3402, 0.1677, 0.5716], ["Si", 0.4967, 0.4967, 0.5718], ["Si", 0.6658, 0.8317, 0.5634], ["Si", 0.4929, 0.9916, 0.5703], ["Si", 0.6662, 0.3374, 0.5715], ["Si", 0.8341, 0.6696, 0.5718], ["Si", 0.8261, 0.1685, 0.5728], ["C", 0.1682, 0.6682, 0.5595], ["C", 0.3316, 0.9981, 0.5575], ["C", 0.1684, 0.1655, 0.559], ["C", 0.3303, 0.495, 0.5583], ["C", 0.4976, 0.8285, 0.5571], ["C", 0.5011, 0.3354, 0.5576], ["C", 0.6646, 0.6642, 0.5578], ["C", 0.8327, 0.0024, 0.5589], ["C", 0.6607, 0.165, 0.5588], ["C", 0.8351, 0.5022, 0.5588], ["C", 0.9986, 0.8347, 0.5583], ["C", 0.9975, 0.332, 0.5599], ["Si", 0.1665, 0.6665, 0.5195], ["Si", 0.3328, 1.0, 0.5187], ["Si", 0.1676, 0.1665, 0.5194], ["Si", 0.3319, 0.498, 0.5191], ["Si", 0.4987, 0.8321, 0.5176], ["Si", 0.4997, 0.3334, 0.5188], ["Si", 0.666, 0.6652, 0.518], ["Si", 0.8341, 0.0012, 0.5183], ["Si", 0.6655, 0.1671, 0.5191], ["Si", 0.8343, 0.5005, 0.5194], ["Si", 0.0005, 0.8337, 0.519], ["Si", 0.9995, 0.3335, 0.5199], ["C", 0.1667, 0.5, 0.5056], ["C", 0.3333, 0.8333, 0.5056], ["C", 0.1667, 1.0, 0.5056], ["C", 0.3333, 0.3333, 0.5056], ["C", 0.5, 0.6667, 0.5056], ["C", 0.5, 0.1667, 0.5056], ["C", 0.6667, 0.5, 0.5056], ["C", 0.8333, 0.8333, 0.5056], ["C", 0.6667, 1.0, 0.5056], ["C", 0.8333, 0.3333, 0.5056], ["C", 0.0, 0.6667, 0.5056], ["C", 0.0, 0.1667, 0.5056], ["Si", 0.1667, 0.5, 0.4661], ["Si", 0.3333, 0.8333, 0.4661], ["Si", 0.1667, 1.0, 0.4661], ["Si", 0.3333, 0.3333, 0.4661], ["Si", 0.5, 0.6667, 0.4661], ["Si", 0.5, 0.1667, 0.4661], ["Si", 0.6667, 0.5, 0.4661], ["Si", 0.8333, 0.8333, 0.4661], ["Si", 0.6667, 1.0, 0.4661], ["Si", 0.8333, 0.3333, 0.4661], ["Si", 0.0, 0.6667, 0.4661], ["Si", 0.0, 0.1667, 0.4661], ["C", 0.1667, 0.6667, 0.453], ["C", 0.3333, 0.0, 0.453], ["C", 0.1667, 0.1667, 0.453], ["C", 0.3333, 0.5, 0.453], ["C", 0.5, 0.8333, 0.453], ["C", 0.5, 0.3333, 0.453], ["C", 0.6667, 0.6667, 0.453], ["C", 0.8333, 0.0, 0.453], ["C", 0.6667, 0.1667, 0.453], ["C", 0.8333, 0.5, 0.453], ["C", 0.0, 0.8333, 0.453], ["C", 0.0, 0.3333, 0.453], ["Si", 0.1667, 0.6667, 0.4136], ["Si", 0.3333, 0.0, 0.4136], ["Si", 0.1667, 0.1667, 0.4136], ["Si", 0.3333, 0.5, 0.4136], ["Si", 0.5, 0.8333, 0.4136], ["Si", 0.5, 0.3333, 0.4136], ["Si", 0.6667, 0.6667, 0.4136], ["Si", 0.8333, 0.0, 0.4136], ["Si", 0.6667, 0.1667, 0.4136], ["Si", 0.8333, 0.5, 0.4136], ["Si", 0.0, 0.8333, 0.4136], ["Si", 0.0, 0.3333, 0.4136], ["C", 1.0, 0.5, 0.4007], ["C", 0.1667, 0.8333, 0.4007], ["C", 0.0, 0.0, 0.4007], ["C", 0.1667, 0.3333, 0.4007], ["C", 0.3333, 0.6667, 0.4007], ["C", 0.3333, 0.1667, 0.4007], ["C", 0.5, 0.5, 0.4007], ["C", 0.6667, 0.8333, 0.4007], ["C", 0.5, 1.0, 0.4007], ["C", 0.6667, 0.3333, 0.4007], ["C", 0.8333, 0.6667, 0.4007], ["C", 0.8333, 0.1667, 0.4007], ["Si", 1.0, 0.5, 0.3612], ["Si", 0.1667, 0.8333, 0.3612], ["Si", 0.0, 0.0, 0.3612], ["Si", 0.1667, 0.3333, 0.3612], ["Si", 0.3333, 0.6667, 0.3612], ["Si", 0.3333, 0.1667, 0.3612], ["Si", 0.5, 0.5, 0.3612], ["Si", 0.6667, 0.8333, 0.3612], ["Si", 0.5, 1.0, 0.3612], ["Si", 0.6667, 0.3333, 0.3612], ["Si", 0.8333, 0.6667, 0.3612], ["Si", 0.8333, 0.1667, 0.3612], ["C", 0.1667, 0.6667, 0.348], ["C", 0.3333, 0.0, 0.348], ["C", 0.1667, 0.1667, 0.348], ["C", 0.3333, 0.5, 0.348], ["C", 0.5, 0.8333, 0.348], ["C", 0.5, 0.3333, 0.348], ["C", 0.6667, 0.6667, 0.348], ["C", 0.8333, 0.0, 0.348], ["C", 0.6667, 0.1667, 0.348], ["C", 0.8333, 0.5, 0.348], ["C", 0.0, 0.8333, 0.348], ["C", 0.0, 0.3333, 0.348], ["H", 0.1667, 0.6667, 0.3258], ["H", 0.3333, 0.0, 0.3258], ["H", 0.1667, 0.1667, 0.3258], ["H", 0.3333, 0.5, 0.3258], ["H", 0.5, 0.8333, 0.3258], ["H", 0.5, 0.3333, 0.3258], ["H", 0.6667, 0.6667, 0.3258], ["H", 0.8333, 0.0, 0.3258], ["H", 0.6667, 0.1667, 0.3258], ["H", 0.8333, 0.5, 0.3258], ["H", 0.0, 0.8333, 0.3258], ["H", 0.0, 0.3333, 0.3258], ["Si", 0.9997, 0.5007, 0.0068], ["Si", 0.1715, 0.8414, 0.998], ["Si", 0.0024, 1.0, 0.9992], ["Si", 0.1608, 0.3305, 0.0008], ["Si", 0.3343, 0.6596, 0.998], ["Si", 0.3328, 0.1784, 0.0001], ["Si", 0.5087, 0.5014, 0.0006], ["Si", 0.6694, 0.8317, 0.998], ["Si", 0.5006, 0.9962, 0.9988], ["Si", 0.6592, 0.3252, 0.9986], ["Si", 0.8399, 0.6733, 0.9997], ["Si", 0.8306, 0.1695, 0.9983], ["C", 0.1697, 0.6695, 0.0111], ["C", 0.3369, 0.0062, 0.0116], ["C", 0.1635, 0.1668, 0.0138], ["C", 0.3343, 0.4965, 0.0124], ["C", 0.4993, 0.8291, 0.0118], ["C", 0.5023, 0.3349, 0.014], ["C", 0.6718, 0.6695, 0.0132], ["C", 0.8343, 0.002, 0.0113], ["C", 0.6649, 0.1636, 0.0127], ["C", 0.8305, 0.4985, 0.0117], ["C", 0.005, 0.8358, 0.0132], ["C", 0.9972, 0.3334, 0.014], ["Si", 0.1679, 0.6679, 0.0525], ["Si", 0.334, 0.0019, 0.0516], ["Si", 0.1662, 0.1664, 0.0525], ["Si", 0.3342, 0.4994, 0.052], ["Si", 0.5003, 0.8323, 0.0516], ["Si", 0.5002, 0.333, 0.0526], ["Si", 0.6678, 0.6679, 0.0522], ["Si", 0.8329, 0.0, 0.0514], ["Si", 0.6656, 0.1652, 0.0519], ["Si", 0.8317, 0.4992, 0.0526], ["Si", 0.0011, 0.8346, 0.0522], ["Si", 0.999, 0.3323, 0.0534], ["C", 0.1667, 0.5, 0.0655], ["C", 0.3333, 0.8333, 0.0655], ["C", 0.1667, 1.0, 0.0655], ["C", 0.3333, 0.3333, 0.0655], ["C", 0.5, 0.6667, 0.0655], ["C", 0.5, 0.1667, 0.0655], ["C", 0.6667, 0.5, 0.0655], ["C", 0.8333, 0.8333, 0.0655], ["C", 0.6667, 1.0, 0.0655], ["C", 0.8333, 0.3333, 0.0655], ["C", 0.0, 0.6667, 0.0655], ["C", 0.0, 0.1667, 0.0655], ["Si", 0.1667, 0.5, 0.1049], ["Si", 0.3333, 0.8333, 0.1049], ["Si", 0.1667, 1.0, 0.1049], ["Si", 0.3333, 0.3333, 0.1049], ["Si", 0.5, 0.6667, 0.1049], ["Si", 0.5, 0.1667, 0.1049], ["Si", 0.6667, 0.5, 0.1049], ["Si", 0.8333, 0.8333, 0.1049], ["Si", 0.6667, 1.0, 0.1049], ["Si", 0.8333, 0.3333, 0.1049], ["Si", 0.0, 0.6667, 0.1049], ["Si", 0.0, 0.1667, 0.1049], ["C", 0.1667, 0.6667, 0.1181], ["C", 0.3333, 0.0, 0.1181], ["C", 0.1667, 0.1667, 0.1181], ["C", 0.3333, 0.5, 0.1181], ["C", 0.5, 0.8333, 0.1181], ["C", 0.5, 0.3333, 0.1181], ["C", 0.6667, 0.6667, 0.1181], ["C", 0.8333, 0.0, 0.1181], ["C", 0.6667, 0.1667, 0.1181], ["C", 0.8333, 0.5, 0.1181], ["C", 0.0, 0.8333, 0.1181], ["C", 0.0, 0.3333, 0.1181], ["Si", 0.1667, 0.6667, 0.1574], ["Si", 0.3333, 0.0, 0.1574], ["Si", 0.1667, 0.1667, 0.1574], ["Si", 0.3333, 0.5, 0.1574], ["Si", 0.5, 0.8333, 0.1574], ["Si", 0.5, 0.3333, 0.1574], ["Si", 0.6667, 0.6667, 0.1574], ["Si", 0.8333, 0.0, 0.1574], ["Si", 0.6667, 0.1667, 0.1574], ["Si", 0.8333, 0.5, 0.1574], ["Si", 0.0, 0.8333, 0.1574], ["Si", 0.0, 0.3333, 0.1574], ["C", 1.0, 0.5, 0.1704], ["C", 0.1667, 0.8333, 0.1704], ["C", 0.0, 0.0, 0.1704], ["C", 0.1667, 0.3333, 0.1704], ["C", 0.3333, 0.6667, 0.1704], ["C", 0.3333, 0.1667, 0.1704], ["C", 0.5, 0.5, 0.1704], ["C", 0.6667, 0.8333, 0.1704], ["C", 0.5, 1.0, 0.1704], ["C", 0.6667, 0.3333, 0.1704], ["C", 0.8333, 0.6667, 0.1704], ["C", 0.8333, 0.1667, 0.1704], ["Si", 1.0, 0.5, 0.2099], ["Si", 0.1667, 0.8333, 0.2099], ["Si", 0.0, 0.0, 0.2099], ["Si", 0.1667, 0.3333, 0.2099], ["Si", 0.3333, 0.6667, 0.2099], ["Si", 0.3333, 0.1667, 0.2099], ["Si", 0.5, 0.5, 0.2099], ["Si", 0.6667, 0.8333, 0.2099], ["Si", 0.5, 1.0, 0.2099], ["Si", 0.6667, 0.3333, 0.2099], ["Si", 0.8333, 0.6667, 0.2099], ["Si", 0.8333, 0.1667, 0.2099], ["C", 0.1667, 0.6667, 0.223], ["C", 0.3333, 0.0, 0.223], ["C", 0.1667, 0.1667, 0.223], ["C", 0.3333, 0.5, 0.223], ["C", 0.5, 0.8333, 0.223], ["C", 0.5, 0.3333, 0.223], ["C", 0.6667, 0.6667, 0.223], ["C", 0.8333, 0.0, 0.223], ["C", 0.6667, 0.1667, 0.223], ["C", 0.8333, 0.5, 0.223], ["C", 0.0, 0.8333, 0.223], ["C", 0.0, 0.3333, 0.223], ["H", 0.1667, 0.6667, 0.2453], ["H", 0.3333, 0.0, 0.2453], ["H", 0.1667, 0.1667, 0.2453], ["H", 0.3333, 0.5, 0.2453], ["H", 0.5, 0.8333, 0.2453], ["H", 0.5, 0.3333, 0.2453], ["H", 0.6667, 0.6667, 0.2453], ["H", 0.8333, 0.0, 0.2453], ["H", 0.6667, 0.1667, 0.2453], ["H", 0.8333, 0.5, 0.2453], ["H", 0.0, 0.8333, 0.2453], ["H", 0.0, 0.3333, 0.2453], ["O", 0.8784, 0.9128, 0.9125], ["Dy", 0.4959, 0.8053, 0.9371], ["O", 0.3571, 0.0672, 0.8495], ["Dy", 0.6818, 0.6245, 0.7568], ["O", 0.1399, 0.7735, 0.7175], ["O", 0.5249, 0.5032, 0.9667], ["O", 0.8863, 0.5999, 0.6636], ["Dy", 0.1308, 0.916, 0.7541], ["O", 0.2241, 0.5605, 0.7554], ["O", 0.7393, 0.1826, 0.7501], ["Er", 0.3371, 1.0, 0.7023], ["O", 0.83, 0.0323, 0.799], ["O", 0.6964, 0.0973, 0.8492], ["O", 0.6672, 0.8187, 0.9639], ["O", 0.7968, 0.5256, 0.9177], ["O", 0.6098, 0.5974, 0.8012], ["O", 0.8324, 0.165, 0.9059], ["Dy", 0.2475, 0.1735, 0.8766], ["O", 0.5022, 0.5, 0.6057], ["Dy", 0.5691, 0.1417, 0.6314], ["Dy", 0.1002, 0.1842, 0.6936], ["Dy", 0.8256, 0.9984, 0.751], ["O", 0.9959, 0.0097, 0.606], ["O", 0.542, 0.2411, 0.798], ["O", 0.6654, 0.3445, 0.6056], ["Er", 0.9371, 0.3848, 0.7514], ["O", 0.1889, 0.2641, 0.9127], ["Er", 0.2142, 0.6019, 0.7052], ["Dy", 0.4137, 0.829, 0.7575], ["O", 0.0323, 0.2225, 0.7441], ["Dy", 0.9617, 0.4477, 0.6508], ["Dy", 0.7259, 0.171, 0.8066], ["O", 0.802, 0.1588, 0.6066], ["O", 0.2959, 0.275, 0.6631], ["O", 0.2182, 0.0007, 0.9105], ["Dy", 0.0238, 0.8496, 0.933], ["Dy", 0.7416, 0.1757, 0.6932], ["O", 0.5365, 0.2137, 0.7051], ["O", 0.385, 0.6654, 0.8283], ["O", 0.838, 0.1921, 0.9647], ["O", 0.9736, 0.4587, 0.7069], ["O", 0.4746, 0.956, 0.6037], ["Er", 0.6103, 0.7964, 0.6903], ["O", 0.7892, 0.4807, 0.7473], ["O", 0.5272, 0.9587, 0.7972], ["O", 0.6415, 0.3075, 0.9653], ["Dy", 0.8663, 0.0579, 0.639], ["O", 0.0085, 0.5127, 0.6076], ["O", 0.5418, 0.1705, 0.9097], ["Er", 0.3251, 0.4181, 0.9426], ["Er", 0.4738, 0.4143, 0.6963], ["O", 0.1359, 0.3241, 0.9673], ["Dy", 0.192, 0.5661, 0.8016], ["O", 0.4945, 0.98, 0.9645], ["O", 0.7793, 0.9921, 0.7076], ["O", 0.0126, 0.0133, 0.6636], ["Er", 0.3807, 0.0756, 0.9421], ["Er", 0.3529, 0.0141, 0.806], ["Er", 0.2888, 0.7878, 0.6306], ["O", 0.967, 0.3669, 0.7974], ["Dy", 0.4637, 0.6401, 0.87], ["O", 0.2569, 0.3781, 0.798], ["Er", 0.5078, 0.0366, 0.8744], ["O", 0.5373, 0.579, 0.6616], ["O", 0.9486, 0.241, 0.6681], ["O", 0.0106, 0.9976, 0.9653], ["O", 0.461, 0.8347, 0.8931], ["Er", 0.4582, 0.3922, 0.8149], ["Er", 0.5682, 0.2523, 0.7502], ["O", 0.6719, 0.6322, 0.71], ["O", 0.3883, 0.0177, 0.7499], ["O", 0.4874, 0.6043, 0.9164], ["O", 0.3409, 0.9857, 0.6558], ["Dy", 0.0625, 0.1619, 0.809], ["O", 0.3639, 0.1669, 0.6051], ["O", 0.1837, 0.0656, 0.7912], ["O", 0.4762, 0.3992, 0.7459], ["O", 0.7237, 0.3056, 0.6591], ["O", 0.1649, 0.8502, 0.606], ["O", 0.608, 0.7963, 0.7613], ["O", 0.6702, 0.7988, 0.8553], ["Dy", 0.9735, 0.1401, 0.9358], ["O", 0.1697, 0.3257, 0.6072], ["O", 0.4285, 0.8055, 0.7097], ["O", 0.2217, 0.7862, 0.787], ["Dy", 0.6135, 0.8068, 0.811], ["O", 0.8987, 0.8298, 0.7504], ["Er", 0.333, 0.4757, 0.6354], ["Dy", 0.8983, 0.6292, 0.7076], ["Dy", 0.6954, 0.5274, 0.6346], ["O", 0.1857, 0.8588, 0.9641], ["O", 0.2152, 0.5946, 0.6594], ["Dy", 0.7545, 0.307, 0.9275], ["O", 0.6481, 0.9906, 0.6598], ["O", 0.4013, 0.3962, 0.8574], ["O", 0.3308, 0.6394, 0.9639], ["O", 0.3463, 0.6558, 0.6055], ["O", 0.3299, 0.2082, 0.9665], ["O", 0.8561, 0.6872, 0.9662], ["O", 0.8221, 0.6788, 0.605], ["Dy", 0.1875, 0.0546, 0.6346], ["Dy", 0.8292, 0.0118, 0.8736], ["O", 0.2009, 0.08, 0.719], ["Er", 0.6891, 0.6258, 0.9351], ["Er", 0.26, 0.3721, 0.7519], ["O", 0.2844, 0.4337, 0.7077], ["O", 0.0479, 0.1144, 0.8529]]}, "definitions": "The barrier for holes is the channel's valence edge less the insulator's, and that for electrons is the insulator's conduction edge less the channel's. By our own rule, the glass's valence edge passes over one filled level for every 20 anions, which in oxides usually puts it 0.2 to 0.7 eV under the highest, and with nitrogen can put it further. Its conduction edge passes over up to as many empty levels that are spread over fewer than ten atoms.", "run_times": ["r²SCAN and HSE06 on the channel's crystal in our DFT code (8 atoms): 8 s on 16 vCPUs (Intel Xeon).", "melt, quench and vibrations of the glass with PET-MAD, 6 runs (100 atoms): 911 to 1,577 s each on 4 vCPUs (AMD EPYC, Intel Xeon).", "r²SCAN relaxation of the glass in our DFT code, 6 runs (100 atoms): 130 to 824 s each on 16 vCPUs (Intel Xeon).", "levels of the glass in our DFT code, once with HSE06 and twice with dielectric-dependent PBE0, 6 runs (100 atoms): 426 to 538 s each on 16 vCPUs (Intel Xeon).", "melt and quench of the insulator on the channel with PET-MAD, 10 runs (275 atoms): 798 to 2,029 s each on 16 vCPUs (AMD EPYC, Intel Xeon).", "r²SCAN relaxation of the stack in our DFT code, 10 runs (371 atoms): 338 to 924 s each on 16 vCPUs (Intel Xeon)."]}